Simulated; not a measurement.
{"formula": "BiSb3Te6", "space_group": "R-3m", "property": "barrier to an ion's migration", "of": {"ion": "Te", "charge": -2, "mechanism": "vacancy", "path": "the easiest that leads in all three directions"}, "method": {"name": "r²SCAN+rVV10 in a supercell, on paths from nudged elastic bands in the learned potential PET-MAD", "program": "The DFT code, with UPET 0.3.1 and ASE 3.30 for the paths", "known_error": "For doubly charged ions in crystals without moments we have compared only four barriers with measurements, which plain r²SCAN missed by 0.1 to 0.3 eV, three of them too low."}, "notes": ["The barrier is the least energy, above the lowest form of one isolated vacancy, at which the hops that were found join into one network in three directions. The energy to make the vacancy, its binding to other defects, and zero-point motion are left out.", "The potential's own figures come from structures that the learned potential PET-MAD relaxed and DFT didn't. The potential was trained on r²SCAN, and has no notion of charge.", "An element's sites are numbered in the order in which the structure lists them.", "The search follows a limited number of forms and hops, and can miss a lower path.", "Fixed settings of the search for hops, unless a run says otherwise: BFGS relaxes the defect's forms to 0.015 eV/Å or for 150 steps, whichever comes first. Each hop is first relaxed halfway along, in up to 5 of the roomiest ways past the atoms in between. Only hops that may bear on a barrier, and a few more, get a band, by one of those ways. Another way gets one only if its middle lies below that band's top, so a lower way can be missed. A band starts with 5 to 9 images between its ends, and has springs of 1 eV/Å² and the improved tangent. FIRE moves it to 0.3 eV/Å or for 25 steps, and then, with its top image climbing and looser limits for the others, to 0.04 eV/Å or for 80 steps. A band that passes a resting place is split there. A top image that hasn't settled is then moved on its own, by BFGS. A hop is given up if its ends relax to other places, if over 0.12 eV/Å is left on its top image, or if an atom jumps over 2.2 Å between images. In a larger cell BFGS relaxes each form and saddle to 0.01 eV/Å or for 110 steps, with a saddle kept from moving along its band. Any band still running 120 minutes into the search is stopped, and so is any relaxation at 180 minutes.", "Fixed settings of DFT's correction of a hop: it takes up to 10 quasi-Newton steps, which start from the potential's force constants and move no atom over 0.2 Å. They end once the next is predicted to change the energy by under 0.02 eV, or 0.06 after the last that is allowed, and that change is added. A saddle whose first forces reach 0.15 eV/Å (rms) is also tested by a step off it, if any step is left.", "The values leave out spin–orbit coupling.", "The remaining notes are on the crystal's structure and ground state.", "The ground state's band edges weren't searched for again with spin–orbit coupling, so its gap with that may be too wide. The ground state's two gaps alone don't show whether spin–orbit coupling has inverted the bands.", "Without spin–orbit coupling, the gap in r²SCAN+rVV10 of a compound of Pb, Bi or Po can be far wider than the real one, as it is in PbTe and Bi₂Te₃.", "With spin–orbit coupling a gap in r²SCAN+rVV10 is usually too narrow, unless the bands are inverted, so it needn't be nearer the real one than the gap without."], "caution": "Some of these results are doubtful; see the notes after them.", "structure": {"cell": {"a": 8.628, "c": 31.106}, "sites": [["Bi", "6c", 0, 0, 0.3984], ["Sb", "18h", 0.1659, 0.8341, 0.9363], ["Te", "3a", 0, 0, 0], ["Te", "6c", 0, 0, 0.2162], ["Te", "9e", 0.5, 0, 0], ["Te", "18h", 0.1621, 0.8379, 0.1192]], "relaxed_in": "r²SCAN+rVV10", "starting_structure": "an ordered model of a disordered alloy, made by putting other elements into a structure from the Materials Project or the Crystallography Open Database and relaxing it with the learned potential PET-OMat"}, "values": {"barrier_in_all_three_directions_eV": 1.25, "hops_calculated_in_DFT": [{"between": "Te2 and Te4", "length_Å": 3.87, "saddle_above_the_lowest_form_eV": 0.96}, {"between": "Te4 and Te4", "length_Å": 3.91, "direction": "along ⟨−2 2 1⟩", "saddle_above_the_lowest_form_eV": 0.97}, {"between": "Te2 and Te4", "length_Å": 4.32, "direction": "along a", "saddle_above_the_lowest_form_eV": 1.16}, {"between": "Te2 and Te3", "length_Å": 4.41, "saddle_above_the_lowest_form_eV": 1.25}, {"between": "Te1 and Te4", "length_Å": 4.43, "saddle_above_the_lowest_form_eV": 1.5}, {"between": "Te4 and Te3", "length_Å": 4.49, "saddle_above_the_lowest_form_eV": 1.61}], "energy_above_the_lowest_form_eV": {"Te2": 0.0, "Te1": 0.04, "Te4": 0.2, "Te3": 0.22}, "neighbours_of_the_moving_ion": {"at_the_limiting_saddle": "2 Sb at 2.82 Å and 2 Bi at 3.62 to 3.70 Å", "nearest_other_atom_there": "Te at 3.77 Å", "nearest_Sb_there_had_they_not_moved": "2.18 Å", "nearest_Sb_when_it_is_on_its_lattice_site": "4 at 3.19 Å"}, "by_the_learned_potential_alone": {"barrier_in_all_three_directions_without_size_correction_eV": 1.76, "energies_along_the_limiting_hop_without_size_correction_eV": [0.02, 0.23, 0.75, 1.31, 1.66, 1.76, 1.7, 1.43, 0.92, 0.37, 0.18], "limiting_hop_bows_by_Å": 0.2}}, "ground_state": {"method": "r²SCAN+rVV10", "program": "dft", "energy_above_hull_meV_per_atom": 0, "magnetic_order": "none"}, "notes_on_the_results": {"notes": ["The supercell has 80 atoms and repeats every 14.4 Å, with the crystal's lattice held. The vacancy is made by removing Te²⁻, against a uniform background charge, so no polaron goes with it.", "As the potential relaxes it in this supercell, without DFT, the vacancy is lowest at Te1. It is 0.01 eV higher at Te2, 0.16 eV higher at Te4 and 0.18 eV higher at Te3.", "The barrier isn't corrected for the strain between the defect and its periodic copies, which is often worth 0.1 eV. The potential's correction, from a cell of 320 atoms (22.5 Å), wasn't applied, since the potential misses r²SCAN+rVV10's energy for a form or saddle here by over 0.2 eV. By a sum over point charges, the charge's interaction with its copies makes the barrier too high by about 0.5 eV divided by the static permittivity, which wasn't calculated.", "On the potential's vacancy and saddle, r²SCAN+rVV10 found forces of 0.13 eV/Å (rms). Relaxing them in r²SCAN+rVV10 moved atoms by up to 0.20 Å. That took 1 step for the vacancy and 1 step for the saddle.", "Of 16 candidate hops, the potential has a finished band for 11. With no correction for the cell's size, it has the limiting hop's top at 1.76 eV. The lowest hops that this calculation left to the potential are one from Te4 to Te4, of 4.43 Å along a, with its top at 1.60 eV; one from Te4 to Te4, of 4.19 Å along a, at 1.60 eV; one from Te1 to Te3, of 4.31 Å along a, at 1.79 eV. Those with no finished band include one from Te2 to Te1, of 6.17 Å, whose roughly relaxed middle lies at 1.92 eV.", "The easiest path, which crosses the crystal in the ab plane, takes 1.00 eV with a size correction, by a calculation that rests partly on structures which only the potential relaxed.", "To the potential this lattice is squeezed, with a mean pressure of 0.9 GPa, which can shift its own values.", "In the supercell the potential has 1.19 eV for the saddle that limits its own easiest path, and on the same structures, with no atom moved, a second potential, PET-OMat, has 0.96 eV."]}, "run_times": {"this_property": ["The learned potential PET-MAD, relaxations and nudged elastic bands for a vacancy's hops, then single points of the smaller cell in PET-OMat (79 atoms, at least 11 paths, minima and saddles relaxed again with 319 atoms): 22 min on 16 vCPUs (AMD EPYC).", "The learned potential PET-MAD, finite-difference Hessian to precondition DFT's steps, 10 runs (79 atoms): 52 to 85 s each on 4 vCPUs, summing to 12 min.", "r²SCAN+rVV10 single point, 28 runs (79 atoms, 4 k-points, charged cell): 22 s to 1.7 min each on 16 vCPUs, summing to 19 min.", "Together these used 12 vCPU-hours."]}}